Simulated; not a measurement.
{"formula": "ZnMoN2", "space_group": "P6_3mc", "property": "spontaneous polarisation and its reversal", "method": {"name": "r²SCAN, by the Berry phase along a path from a relaxed non-polar structure, at 0 K", "program": "The DFT code, with our own scripts for that structure, the path, the branch and the barrier", "known_error": "The error of these figures isn't known, since our tests against measurement counted no such run."}, "notes": ["Of two possible references that were found, DFT was given only the one that a learned potential, PET-OMat, chose after relaxing each itself. No value here is the potential's."], "caution": "Some of these results are doubtful; see the notes after them.", "structure": {"cell": {"a": 2.915, "c": 11.409}, "sites": [["Zn", "2b", "1/3", "2/3", 0], ["Mo", "2b", "1/3", "2/3", 0.2294], ["N", "2b", "1/3", "2/3", 0.6125], ["N", "2b", "1/3", "2/3", 0.8355]], "relaxed_in": "r²SCAN", "starting_structure": "a calculated one from the Materials Project"}, "values": {"spontaneous_polarisation_μC_per_cm2": null, "switching_barrier_upper_bound_meV_per_atom": null, "polar_well_depth_upper_bound_meV_per_atom": null, "ideal_switching_field_upper_bound_MV_per_cm": null}, "ground_state": {"method": "r²SCAN", "program": "dft", "energy_above_hull_meV_per_atom": 8, "magnetic_order": "none"}, "notes_on_the_results": {"notes": ["This run failed a check, so its figures are only in these notes, as calculated, and aren't given as values. In r²SCAN the crystal's own gap is only 0.07 eV, which is too small for us to rely on a Berry phase.", "The polarisation came out as 43.7 μC/cm², along +c. The polarisation is the change from the reference, a non-polar structure halfway to the reversed crystal, on the one branch that the Berry phase follows over 7 points of a path from there to the crystal, which are interpolated and not relaxed. It is the charge that this route carries, and one that moves other atoms, or turns whole molecules, can give another size or the opposite sign.", "Relaxed with its symmetry held, the reference has space group P6_3/mmc, and came out 21.6 meV per atom above the crystal.", "With its own axes and origin, it has a = 2.904 Å and c = 10.809 Å, with Zn at 2a (0, 0, 0), Mo at 2b (0, 0, 0.25) and N at 4f (1/3, 2/3, 0.1304).", "From the reference to the crystal, the crystal's sites move along the polarisation by Zn +0.30, Mo +0.06, N1 +0.09 and N2 −0.09 Å, measured from the mean of the N atoms. The largest shift in any direction is 0.89 Å, of Zn.", "Barrier to reversal: at most 52.9 meV per atom, at 41% of the way from the crystal to the reference. The points between the two are interpolated and not relaxed, so the hump may be far smaller or absent on a better path, and another route could be easier. Without the hump, the barrier would be the reference's own height.", "Ideal switching field: at most 94.4 MV/cm, from the path's steepest slope of the energy against the polarisation, with the whole crystal turning over at once. Real crystals switch at far lower fields, by moving the walls between domains, if they don't break down first.", "The path has a gap at every point that was calculated, and the reference's is 0.77 eV.", "The remaining notes are on the crystal's structure and ground state.", "In r²SCAN, a gap as narrow as this crystal's is often half the real one, or less."]}, "run_times": {"this_property": ["The learned potential PET-OMat, screening of polarisation-switching paths (8 atoms, 2 paths): 16 s on 4 vCPUs (AMD EPYC).", "r²SCAN relaxation (8 atoms, 216 k-points, 14 steps): 71 s on 4 vCPUs (AMD EPYC).", "r²SCAN relaxation, 2 runs (8 atoms): 6 s (256 k-points, 5 steps) and 11 s (480 k-points, 2 steps) on 16 vCPUs.", "r²SCAN single point with band energies (8 atoms, 324 k-points, bands at 417 k-points): 10 s on 16 vCPUs (Intel Xeon).", "r²SCAN single point with band energies, 2 runs (8 atoms, 324 k-points): 5 s (bands at 60 k-points) and 6 s (bands at 76 k-points) on 4 vCPUs (AMD EPYC).", "r²SCAN single point with Berry-phase polarisation, 7 runs (8 atoms, 900 k-points): 19 to 41 s each on 4 vCPUs (AMD EPYC), summing to 4.0 min.", "Together these used 30 vCPU-minutes."]}}